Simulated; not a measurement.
{"formula": "SrLaPd5Ge2", "space_group": "P4/mmm", "property": "electric field gradients and quadrupole couplings", "method": {"name": "r²SCAN", "program": "our DFT code", "known_error": "In our tests on 74 crystals, 83 quadrupole couplings of various elements lay typically 10% from the measured ones, and within 25% four times in five, though small ones can be far off."}, "notes": ["The gradients are for atoms at rest. Vzz is the tensor's principal value of largest size. A coupling is the size of eQVzz/h, for the isotope's tabulated quadrupole moment Q (Stone, IAEA, INDC(NDS)-0833, 2021). A site's number counts its element's sites in the structure's order."], "caution": "Some of these results are doubtful; see the notes after them.", "values": {"sites": {"Sr": {"Vzz_1e21_V_per_m2": 0.66, "asymmetry": 0.0, "isotope": "87Sr", "quadrupole_coupling_size_MHz": 4.9, "highest_NQR_line_MHz": 0.816}, "La": {"Vzz_1e21_V_per_m2": -6.51, "asymmetry": 0.0, "Vzz_axis": "along c", "isotope": "139La", "quadrupole_coupling_size_MHz": 32.4, "highest_NQR_line_MHz": 6.95}, "Pd1": {"Vzz_1e21_V_per_m2": -4.67, "asymmetry": 0.0, "isotope": "105Pd", "quadrupole_coupling_size_MHz": 74.6, "highest_NQR_line_MHz": 22.4}, "Pd2": {"Vzz_1e21_V_per_m2": -6.05, "asymmetry": 0.29, "isotope": "105Pd", "quadrupole_coupling_size_MHz": 96.5, "highest_NQR_line_MHz": 28.5}, "Ge": {"Vzz_1e21_V_per_m2": 8.13, "asymmetry": 0.0, "isotope": "73Ge", "quadrupole_coupling_size_MHz": 38.5, "highest_NQR_line_MHz": 6.42}}}, "structure": {"cell": {"a": 4.44, "c": 8.808}, "sites": [["Sr", "1a", 0, 0, 0], ["La", "1b", 0, 0, 0.5], ["Pd", "1c", 0.5, 0.5, 0], ["Pd", "4i", 0, 0.5, 0.2306], ["Ge", "2h", 0.5, 0.5, 0.3517]], "relaxed_in": "r²SCAN", "starting_structure": "a calculated one from the Alexandria database"}, "ground_state": {"method": "r²SCAN", "program": "our DFT code", "energy_above_hull_meV_per_atom": 78, "magnetic_order": "none"}, "notes_on_the_results": {"notes": ["The gradient at Pd1 and Pd2 is what is left of large parts that cancel. In our repeats of gradients over 0.3 × 10²¹ V/m² that passed our other checks, our DFT code's and VASP's sizes differed by over a quarter at 3 of 36 sites of Pd and 12 of 55 of Pt.", "At Sr, Pd1, Pd2 and Ge, a coarser mesh of k-points may change the gradient by up to a quarter, or by 0.04 × 10²¹ V/m² where it is small."]}, "run_times": {"this_property": ["Our DFT code, r²SCAN single point with electric field gradients (9 atoms, 2,366 k-points): 18 s on 16 vCPUs (AMD EPYC).", "Our DFT code, r²SCAN single point with electric field gradients (9 atoms, 980 k-points): 36 s on 4 vCPUs (AMD EPYC).", "Together these used 7.2 vCPU-minutes."]}}